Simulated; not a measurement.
{"formula": "TaNiSe5", "space_group": "Cmcm", "property": "relaxed structure and formation energy", "method": {"name": "r²SCAN+rVV10", "program": "dft", "known_error": "On layered crystals in our tests, it missed measured formation enthalpies by 0.08 eV per atom and volumes by 1.9% on average. Its competing phases and elements may have used any of our builds. Put on one zero, their energies agreed within 0.13 meV per atom in nine of ten, but about one magnetic run in fifty ended in another state."}, "notes": ["A learned potential took the relaxation's first steps, and DFT finished it. No distortion of lower symmetry was looked for, except any that an order of spins or orbitals brings, so the crystal may be unstable against one.", "The values with spin–orbit coupling rest on a further run, with no atom moved. All the others leave it out.", "The hull is built from a list of measured and predicted phases of these elements, in the same method. Most of those were relaxed by a learned potential and then loosely by DFT, which in a few left the potential's cell as it was.", "In our tests the cohesive energies of 22 transition metals missed by 0.4 eV per atom on average, and a compound carries its elements' errors in proportion.", "The states at the Fermi level are averaged over about 0.1 eV.", "A label such as Se1 counts that element's sites, in the structure's order.", "The formation energy is relative to ferromagnetic fcc Ni, bcc Ta and trigonal Se.", "Our list of phases has no other structure of this formula, so none was compared."], "values": {"formation_energy_eV_per_atom": -0.578, "energy_above_hull_meV_per_atom": 6, "cohesive_energy_eV_per_atom": 4.4, "band_gap_eV": 0.0, "states_at_fermi_level_per_eV_per_atom": 0.21, "unenhanced_sommerfeld_coefficient_mJ_per_K2_per_mol_of_atoms": 0.5, "density_g_per_cm3": 7.03, "volume_Å3_per_atom": 21.4, "magnetic_order": "none", "formation_energy_with_spin_orbit_eV_per_atom": -0.577, "band_gap_with_spin_orbit_eV": 0.0, "states_at_fermi_level_with_spin_orbit_per_eV_per_atom": 0.22, "dimensions_of_bonding": 2, "is_polar": false, "nearest_neighbours_Å": {"Ni–Se": 2.37, "Ta–Se": 2.61}, "neighbours": {"Ni": "6 Se (2 at 2.37 and 4 at 2.39 Å) [NiSe₆ octahedron, angles 86 to 94°]", "Ta": "8 Se (2 at 2.61, 4 at 2.64 and 2 at 2.72 Å)", "Se1": "2 Ta at 2.61 Å (83° apart) and 4 Se at 3.06 Å", "Se2": "1 Ni at 2.37 Å, 2 Ta at 2.64 Å and 1 Se at 2.92 Å", "Se3": "2 Ni at 2.39 Å (92° apart), 1 Ta at 2.72 Å and 2 Se at 3.06 Å"}, "shortest_distances_of_other_pairs_Å": {"Ni–Ni": 3.44, "Ta–Ta": 3.44, "Ni–Ta": 3.85}, "lowest_mixture_of_other_formulas": [{"formula": "TaSe3", "space_group": "P2_1/m", "share_of_atoms": 0.571, "formation_energy_eV_per_atom": -0.762, "structure_is_from": "the Materials Project"}, {"formula": "NiSe2", "space_group": "Pa-3", "share_of_atoms": 0.429, "formation_energy_eV_per_atom": -0.346, "structure_is_from": "the Materials Project"}], "energy_above_that_mixture_meV_per_atom": 6}, "structure": {"cell": {"a": 3.437, "b": 12.641, "c": 13.788}, "sites": [["Ni", "4a", 0, 0, 0], ["Ta", "4c", 0, 0.4941, 0.25], ["Se", "4c", 0, 0.8391, 0.25], ["Se", "8f", 0, 0.1023, 0.1441], ["Se", "8f", 0, 0.3969, 0.0742]], "relaxed_in": "r²SCAN+rVV10", "before_relaxation": {"source": "a guess, made by putting other elements into another crystal's structure, and relaxing or resizing it with learned potentials", "space_group": "Cmcm", "cell": {"a": 3.479, "b": 12.781, "c": 13.892}, "sites": [["Ni", "4a", 0, 0, 0], ["Ta", "4c", 0, 0.4963, 0.25], ["Se", "4c", 0, 0.8433, 0.25], ["Se", "8f", 0, 0.1022, 0.144], ["Se", "8f", 0, 0.4011, 0.0746]]}}, "notes_on_the_results": {"notes": ["Through its 6 Se, Ni shares edges with 2 Ni and 4 Ta. Through its 8 Se, Ta shares faces with 2 Ta, and edges with 4 Ni.", "The strongest bonds, judged by their lengths, form layers, and the shortest contact between those is Se–Se at 3.75 Å.", "The relaxed crystal is itself among the listed phases, one built by analogy with a form of TaNiTe₅.", "No lower state came from starting with parallel or opposed spins.", "Its electrons could fill whole bands, but these overlap the next by at least 1.89 eV."]}, "run_times": {"relaxation_and_ground_state": ["The learned potential PET-OMat, first guess at the structure, which DFT may not use (14 atoms): 13 s on 4 vCPUs (AMD EPYC).", "r²SCAN+rVV10 single point (14 atoms, 40 k-points, spin-polarised): 24 s on 4 vCPUs (AMD EPYC).", "r²SCAN+rVV10 single point, 10 runs (light settings): from 8 s (14 atoms, 192 k-points) to 48 s (28 atoms, 96 k-points, spin-polarised) on 16 vCPUs, summing to 4.2 min.", "r²SCAN+rVV10 relaxation, 2 runs (14 atoms): 25 s (324 k-points, 4 steps) and 30 s (225 k-points, 8 steps) on 16 vCPUs (AMD EPYC).", "r²SCAN+rVV10 single point with band energies (14 atoms, 225 k-points, bands at 153 k-points): 26 s on 16 vCPUs (AMD EPYC).", "r²SCAN+rVV10 single point with density of states (14 atoms, 96 k-points, 768-point k-mesh for the density of states): 14 s on 16 vCPUs (Intel Xeon).", "r²SCAN+rVV10+SOC single point with density of states (14 atoms, 96 k-points, 768-point k-mesh for the density of states): 57 s on 16 vCPUs (AMD EPYC).", "Together these used 1.8 vCPU-hours."]}}